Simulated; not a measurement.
{"formula": "Sr2Ag4Ga3Ge", "space_group": "P-4m2", "property": "orbital make-up of the electronic states", "method": {"name": "r²SCAN, with Löwdin's projections of the states", "program": "our DFT code", "known_error": "In our tests on 61 crystals, our DFT code and VASP agreed within 0.05 eV on a centre and 1 point on a share nine times in ten, but another choice of orbitals often changes a share by 10 to 60% of itself, and typically moves a centre by 0.1 eV, or by 0.3 for an early metal's d and 0.7 for a metal's p."}, "notes": ["Our DFT code projects the states on free atoms' orbitals, made orthogonal by Löwdin's method, and our own script averages over energy, so counts and shares are approximate.", "A shell's centre is the mean energy of the middle 80% of its filled states, over all its element's atoms, and its marks are the means around their 10% and 90% points. Its count includes its share of the bonds, so a formally empty shell has one too.", "Energies are from the Fermi level, and states are counted down to −12 eV, or −17 for Ga 4s, Ga 4p, Ge 4s and Ge 4p. A shell may have gaps between its marks, so its centre is a mean and needn't be a level. Weight in a distant band can pull a mark far out, and the centre too.", "Densities of states are of both spins, and are converged to about 5%, except beside narrow peaks and in dips. Those at the Fermi level are averaged over about 0.1 eV, so beside a steep edge they take in its tail.", "The rest of the states lies in shells that aren't named, such as most elements' outer s, or in no orbital, as between the atoms. Most metals' empty p shells aren't projected on, so their neighbours' counts and shares take in part of that weight.", "The empty d shell of Sr is projected on for the shares, and not for the counts.", "The d shell of Sr is wide enough to take in part of the neighbours' states, so its weight at the Fermi level can be too high."], "structure": {"cell": {"a": 4.538, "c": 10.636}, "sites": [["Sr", "2g", 0, 0.5, 0.2547], ["Ag", "1a", 0, 0, 0], ["Ag", "1b", 0.5, 0.5, 0], ["Ag", "2g", 0, 0.5, 0.6327], ["Ga", "1c", 0.5, 0.5, 0.5], ["Ga", "2g", 0, 0.5, 0.8766], ["Ge", "1d", 0, 0, 0.5]], "relaxed_in": "r²SCAN", "starting_structure": "a calculated one from the Alexandria database"}, "values": {"filled_shells": {"Ag 4d": {"electrons_per_atom": 9.7, "centre_eV": -5.28, "lower_mark_eV": -6.1, "upper_mark_eV": -4.4}, "Ga 4s": {"electrons_per_atom": 1.5, "centre_eV": -6.2, "lower_mark_eV": -8.1, "upper_mark_eV": -1.7}, "Ga 4p": {"electrons_per_atom": 2.6, "centre_eV": -2.34, "lower_mark_eV": -5.9, "upper_mark_eV": -0.3}, "Ge 4s": {"electrons_per_atom": 1.6, "centre_eV": -8.27, "lower_mark_eV": -9.9, "upper_mark_eV": -2.7}, "Ge 4p": {"electrons_per_atom": 3.2, "centre_eV": -2.63, "lower_mark_eV": -6.2, "upper_mark_eV": -0.5}}, "states_at_the_fermi_level_per_eV_per_atom": 0.41, "mean_states_per_eV_per_atom_in_ranges_from_the_fermi_level": {"−1.5 to 0 eV": 0.43, "−0.3 to 0 eV": 0.45, "0 to 0.3 eV": 0.43, "0 to 1.5 eV": 0.37}, "shares_at_the_fermi_level_percent": {"Ga 4p": 46, "Sr 4d": 22, "Ge 4p": 10, "Ag 4d": 7, "Ga 4s": 5, "Ge 4s": 1, "the rest": 8}, "states_at_the_fermi_level_per_eV_per_atom_of_its_element": {"Sr 4d": 0.45, "Ag 4d": 0.072, "Ga 4s": 0.062, "Ga 4p": 0.63, "Ge 4s": 0.053, "Ge 4p": 0.42}}, "ground_state": {"method": "r²SCAN", "program": "our DFT code", "energy_above_hull_meV_per_atom": 96, "magnetic_order": "none"}, "notes_on_the_results": {"notes": ["Within 1.5 eV of the Fermi level the density of states, per eV and atom and averaged over about 0.1 eV, is highest (0.52) at −0.35 eV. It stays above half of that from −2.63 to +1.38 eV, which reaches beyond those 1.5 eV. Within 1.5 eV of the Fermi level it is lowest (0.26) at +1.40 eV."]}, "run_times": {"this_property": ["Our DFT code, r²SCAN single point with density of states, 2 runs (10 atoms, 256 k-points, 1,575-point k-mesh for the density of states): 41 to 46 s each on 16 vCPUs (AMD EPYC).", "Of these, the runs added for the analysis of the shells (methods run: r²SCAN) used 12 vCPU-minutes.", "Of these, the runs added for the analysis of the Fermi level (methods run: r²SCAN) used 11 vCPU-minutes.", "A calculation may also rest on runs that weren't added for it."]}}